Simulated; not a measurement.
{"material": "amorphous SiO₂/largely crystalline HfO₂ with an oxide layer of 75% Al and 25% La", "family": "dipole layers between amorphous silica and largely crystalline hafnia", "design": {"dopant": "Al", "codopant": "La", "share": 25}, "added_cations_1e14_per_cm2": {"Al": 5.44, "La": 1.81}, "method": "Learned potentials made this structure. NEP89 quenched the two films, and PET-MAD relaxed them, and then, with every mass set to 25 u, melted the middle of the stack at 5000 K, held it at 3200 K for 4.5 ps, cooled it to 1400 K in 9 ps and then to 100 K, and relaxed it. r²SCAN at 500 eV (PAW, Γ point, dipole correction) then relaxed it for up to 12 steps, towards 0.12 eV/Å. Atoms tagged 0 stayed where the potentials put them, and those tagged 2 moved as one body. The undoped stacks' and crystalline oxides' values were calculated beforehand in the DFT code, with the same PAW files. A threshold shift is the vacuum step of a blank, which is the same stack with a layer of HfO₂, less this stack's.", "check_against_measurements": "This method missed its check: for six elements, differences between mean shifts were 0.32 V off, where 0.25 was allowed and predicting no change gives 0.44. That supports a large change's direction, and not its size. The other quantities are unchecked. Measured with Al alone, in other stacks: +40 mV for each 10¹⁴/cm² (Suarez-Segovia et al., IEEE Electron Device Letters), and +0.12 V for 0.56 nm of its oxide (Zheng et al., IEEE Transactions on Electron Devices, 2022).", "limits": "There is no silicon channel, gate metal or fixed charge, and the layer was put at the interface by hand. The potentials have no explicit long-range electrostatics. PET-MAD's energies favour large dipoles more than r²SCAN's do, so it probably exaggerates differences between layers. The slab's free faces can set its gap. The melt's height is fixed by an assumed volume for each oxide, which the added thickness mostly repeats.", "note": "This is one small glass. Its step scatters from glass to glass by 0.6 to 1.2 V, depending on the layer, so only the mean of many is a prediction. A state's shares are as the DFT code divides it among the atoms, and another division would give other shares.", "zero_of_the_shifts": "The blank only adds HfO₂ to HfO₂, which should shift nothing, yet its vacuum step lies 0.26 ± 0.05 V from that of the stack with no layer, for an unknown cause. So the zero of these shifts is unsure by about that much, and those from the blank were mostly more negative than the measured ones. This layer's mean shift is negative from the blank and positive from the stack with no layer, so the calculation doesn't show which way it moves a threshold.", "threshold_shift_of_all_cells_V": {"mean": -0.22, "standard_error": 0.081, "cells": 126, "mean_from_the_stack_with_no_layer": 0.052}, "left_out_of_the_mean_because": "the gap was under 0.2 eV", "r2SCAN": {"vacuum_step_hafnia_less_silica_eV": -0.269, "slab_gap_eV": 0.016, "highest_filled_state_shares": {"O": 0.95, "Si": 0.01, "Hf": 0.03, "Al": 0.01, "La": 0.0}, "lowest_empty_state_shares": {"O": 0.37, "Si": 0.63, "Hf": 0.0, "Al": 0.0, "La": 0.0}, "threshold_shift_V": -0.73, "largest_force_left_eV_per_angstrom": 0.098, "dopants": {"Al": {"effective_coordination_number": 4.09, "oxygen_bond_angstrom": 1.792, "share_of_its_oxygens_on_Si": 0.14, "share_of_its_oxygens_on_Hf": 0.86}, "La": {"effective_coordination_number": 4.93, "oxygen_bond_angstrom": 2.382, "share_of_its_oxygens_on_Si": 0.8, "share_of_its_oxygens_on_Hf": 0.3}}, "Si_O_Si_bridges": 42, "oxygens_on_one_Si": 11, "O_O_bonds": 0}, "structure_from_the_learned_potentials": {"cell_angstrom": [10.5, 10.5, 29.0], "elements": "O O Si Si Si Si O Si O O O Si O O O O O O O O Si Si Si Si O O O O O O O Si O O O O O O Si O Si O O O Si Si Si Si O O Si Si Si O O O Si O O O O O O Si Si Si O O O O O O Hf O O O Hf O Hf O O Hf Hf O Hf O O O O Hf O Hf Hf O O O O O O O O O O O O O O O O Hf O O Hf Hf O Hf O O O O Hf Hf Hf O Hf Hf Hf Hf O O O O O O Hf O O O O Hf Hf O O Hf O Al O Al O O Al O O O O La O La Al Al O Al O O", "tags": "01000011111001110101001001000010001001101101101111101111101100010011000011211122222122212221112211222121211111121222211212121221121122211211212111111111111111111111", "positions_angstrom": [[1.488, 1.186, 7.072], [3.541, 1.17, 10.362], [5.208, 3.607, 6.416], [2.001, 6.512, 8.637], [0.108, 1.765, 7.767], [2.524, 10.424, 6.846], [0.583, 2.957, 14.155], [7.781, 1.473, 13.463], [3.034, 3.534, 11.378], [3.692, 1.616, 13.073], [6.909, 2.118, 12.23], [10.142, 4.735, 8.067], [2.964, 9.984, 8.365], [9.579, 8.584, 10.526], [4.752, 9.416, 10.153], [7.085, 0.079, 13.99], [0.076, 7.246, 5.273], [4.725, 9.284, 14.932], [6.92, 10.474, 6.285], [5.163, 1.345, 15.222], [5.449, 0.636, 6.619], [6.545, 5.991, 6.558], [4.051, 4.806, 11.597], [3.738, 6.014, 6.281], [5.057, 3.62, 8.033], [6.519, 3.666, 10.033], [7.717, 6.801, 5.802], [5.443, 2.107, 5.939], [2.614, 6.814, 5.449], [1.752, 9.341, 5.915], [2.271, 7.203, 10.022], [5.653, 4.68, 9.096], [9.348, 0.839, 7.257], [1.266, 7.563, 7.641], [6.981, 7.764, 10.24], [9.539, 5.99, 7.246], [3.376, 6.123, 7.866], [2.509, 1.412, 15.488], [9.384, 4.701, 11.061], [9.103, 8.836, 6.388], [3.818, 2.046, 14.673], [10.427, 3.646, 11.759], [10.342, 3.314, 7.286], [9.331, 1.354, 12.864], [6.697, 3.606, 11.652], [9.23, 7.217, 6.202], [2.93, 1.954, 11.684], [5.891, 10.387, 15.109], [4.573, 5.331, 10.128], [9.267, 4.483, 9.444], [0.13, 2.309, 12.711], [4.172, 0.146, 9.244], [6.034, 8.845, 11.082], [8.018, 4.502, 11.874], [9.951, 6.146, 11.504], [0.939, 7.871, 12.525], [9.95, 7.764, 11.916], [7.96, 9.428, 8.482], [1.366, 1.531, 11.951], [7.242, 9.99, 10.998], [6.523, 4.466, 5.99], [3.907, 4.44, 5.853], [3.986, 0.092, 6.099], [8.091, 8.96, 10.018], [1.427, 7.761, 6.024], [8.323, 10.082, 7.055], [3.221, 5.895, 12.422], [5.313, 8.27, 12.341], [5.176, 6.732, 6.091], [1.083, 5.178, 8.677], [6.45, 5.825, 8.209], [5.37, 0.556, 8.238], [7.428, 1.521, 19.507], [0.648, 5.82, 18.003], [7.547, 4.24, 21.905], [8.111, 0.978, 17.778], [3.945, 6.61, 19.461], [5.505, 2.477, 19.128], [7.548, 8.021, 23.284], [0.552, 6.774, 21.702], [4.047, 4.246, 21.914], [5.798, 5.357, 22.188], [4.045, 8.024, 23.29], [8.214, 8.683, 18.941], [5.798, 0.113, 22.197], [0.547, 4.245, 21.914], [9.297, 1.475, 23.677], [2.635, 2.541, 19.321], [2.296, 1.48, 23.684], [4.047, 2.776, 23.308], [5.797, 1.477, 23.674], [0.735, 7.115, 19.608], [8.426, 9.621, 17.174], [0.289, 3.36, 19.034], [2.297, 9.172, 23.721], [2.297, 3.925, 23.727], [2.512, 6.07, 15.326], [7.823, 2.443, 14.709], [9.294, 3.92, 23.726], [0.55, 9.499, 21.904], [4.04, 1.527, 21.721], [5.412, 6.715, 16.125], [2.296, 6.73, 23.668], [4.052, 4.728, 18.269], [7.546, 1.522, 21.719], [9.284, 5.94, 20.029], [9.745, 9.761, 15.675], [5.831, 5.466, 19.978], [0.086, 7.072, 15.102], [7.327, 7.088, 19.509], [6.183, 4.097, 16.825], [4.035, 6.775, 21.704], [0.644, 2.603, 16.205], [0.549, 8.022, 23.289], [5.799, 9.168, 23.716], [2.297, 0.118, 22.202], [7.547, 9.495, 21.898], [2.491, 7.908, 19.864], [5.872, 0.228, 20.106], [4.045, 9.5, 21.904], [1.336, 7.394, 16.619], [0.547, 2.775, 23.309], [4.066, 1.1, 19.518], [9.298, 6.725, 23.656], [0.714, 1.425, 19.573], [9.297, 5.356, 22.188], [2.297, 5.362, 22.193], [9.326, 4.637, 18.407], [6.4, 9.849, 16.588], [5.8, 3.922, 23.727], [7.767, 3.544, 19.102], [2.23, 0.218, 20.131], [5.795, 6.728, 23.655], [0.549, 1.527, 21.722], [7.547, 2.773, 23.305], [2.199, 5.37, 20.024], [9.362, 0.717, 20.088], [9.296, 9.166, 23.714], [7.784, 6.036, 17.848], [4.546, 8.571, 16.842], [9.299, 0.112, 22.197], [0.333, 8.362, 18.104], [7.545, 6.769, 21.7], [4.067, 5.15, 16.257], [3.887, 3.632, 14.908], [2.382, 0.172, 16.779], [5.483, 7.822, 18.766], [9.318, 8.292, 14.774], [1.935, 3.821, 16.897], [2.457, 9.028, 16.216], [7.666, 3.761, 15.782], [0.951, 1.007, 17.502], [8.927, 8.148, 13.075], [5.392, 4.264, 12.344], [3.283, 7.004, 17.517], [1.146, 5.554, 13.635], [3.84, 10.493, 17.795], [3.094, 8.214, 11.823], [5.921, 4.1, 18.624], [2.097, 4.108, 18.704], [9.373, 3.585, 16.61], [7.188, 6.433, 16.141], [7.841, 5.299, 15.05], [8.007, 7.948, 15.906]]}, "structure_after_r2SCAN": {"cell_angstrom": [10.5, 10.5, 29.0], "elements": "O O Si Si Si Si O Si O O O Si O O O O O O O O Si Si Si Si O O O O O O O Si O O O O O O Si O Si O O O Si Si Si Si O O Si Si Si O O O Si O O O O O O Si Si Si O O O O O O Hf O O O Hf O Hf O O Hf Hf O Hf O O O O Hf O Hf Hf O O O O O O O O O O O O O O O O Hf O O Hf Hf O Hf O O O O Hf Hf Hf O Hf Hf Hf Hf O O O O O O Hf O O O O Hf Hf O O Hf O Al O Al O O Al O O O O La O La Al Al O Al O O", "tags": "01000011111001110101001001000010001001101101101111101111101100010011000011211122222122212221112211222121211111121222211212121221121122211211212111111111111111111111", "positions_angstrom": [[1.488, 1.186, 7.072], [3.516, 1.266, 10.22], [5.208, 3.607, 6.416], [2.001, 6.512, 8.637], [0.108, 1.765, 7.767], [2.524, 10.424, 6.846], [0.536, 2.793, 14.022], [7.76, 1.302, 13.254], [2.943, 3.537, 11.422], [3.66, 1.434, 12.884], [6.915, 2.028, 12.054], [10.142, 4.735, 8.067], [2.964, 9.984, 8.365], [9.608, 8.472, 10.388], [4.744, 9.467, 10.214], [7.029, -0.081, 13.759], [0.076, 7.246, 5.273], [4.615, 9.194, 14.606], [6.92, 10.474, 6.285], [5.136, 1.238, 15.007], [5.449, 0.636, 6.619], [6.545, 5.991, 6.558], [4.05, 4.761, 11.58], [3.738, 6.014, 6.281], [5.057, 3.62, 8.033], [6.544, 3.659, 9.984], [7.717, 6.801, 5.802], [5.443, 2.107, 5.939], [2.614, 6.814, 5.449], [1.752, 9.341, 5.915], [2.284, 7.195, 10.027], [5.653, 4.68, 9.096], [9.348, 0.839, 7.257], [1.266, 7.563, 7.641], [6.961, 7.709, 10.122], [9.539, 5.99, 7.246], [3.376, 6.123, 7.866], [2.48, 1.306, 15.295], [9.345, 4.615, 10.993], [9.103, 8.836, 6.388], [3.776, 1.908, 14.465], [10.357, 3.512, 11.651], [10.342, 3.314, 7.286], [9.314, 1.169, 12.666], [6.697, 3.553, 11.595], [9.23, 7.217, 6.202], [2.876, 1.927, 11.567], [5.807, 10.257, 14.845], [4.547, 5.279, 10.114], [9.227, 4.409, 9.384], [0.082, 2.166, 12.583], [4.172, 0.146, 9.244], [6.044, 8.758, 11.027], [7.999, 4.474, 11.84], [10.016, 6.03, 11.365], [0.912, 7.803, 12.451], [9.968, 7.647, 11.775], [7.96, 9.428, 8.482], [1.322, 1.447, 11.776], [7.277, 9.881, 11.001], [6.523, 4.466, 5.99], [3.907, 4.44, 5.853], [3.986, 0.092, 6.099], [8.099, 8.881, 9.979], [1.427, 7.761, 6.024], [8.323, 10.082, 7.055], [3.27, 5.884, 12.394], [5.353, 8.081, 12.243], [5.176, 6.732, 6.091], [1.083, 5.178, 8.677], [6.45, 5.825, 8.209], [5.37, 0.556, 8.238], [7.428, 1.35, 19.198], [0.467, 5.775, 17.641], [7.555, 4.058, 21.589], [8.051, 0.789, 17.446], [3.959, 6.466, 19.175], [5.489, 2.288, 18.803], [7.556, 7.839, 22.968], [0.561, 6.592, 21.387], [4.056, 4.064, 21.599], [5.806, 5.175, 21.872], [4.054, 7.842, 22.974], [8.284, 8.445, 18.588], [5.806, -0.069, 21.881], [0.556, 4.063, 21.598], [9.305, 1.293, 23.361], [2.65, 2.336, 19.054], [2.305, 1.298, 23.368], [4.055, 2.594, 22.992], [5.806, 1.295, 23.359], [0.727, 6.945, 19.32], [8.316, 9.422, 16.864], [0.346, 3.149, 18.491], [2.306, 8.99, 23.405], [2.306, 3.743, 23.412], [2.47, 6.0, 15.082], [7.82, 2.233, 14.522], [9.302, 3.738, 23.41], [0.558, 9.317, 21.589], [4.048, 1.345, 21.405], [5.291, 6.553, 15.836], [2.304, 6.548, 23.352], [4.063, 4.571, 18.029], [7.554, 1.34, 21.403], [9.279, 5.769, 19.729], [9.775, 9.366, 15.492], [5.848, 5.291, 19.671], [-0.055, 6.731, 14.86], [7.32, 6.9, 19.213], [6.132, 3.944, 16.535], [4.044, 6.593, 21.388], [0.658, 2.542, 16.101], [0.558, 7.84, 22.973], [5.808, 8.986, 23.4], [2.306, -0.064, 21.886], [7.556, 9.313, 21.582], [2.497, 7.733, 19.677], [5.887, 0.033, 19.777], [4.054, 9.317, 21.589], [1.237, 7.273, 16.308], [0.556, 2.593, 22.993], [4.083, 0.879, 19.213], [9.307, 6.543, 23.34], [0.722, 1.232, 19.275], [9.306, 5.174, 21.872], [2.305, 5.18, 21.877], [9.315, 4.5, 18.1], [6.287, 9.664, 16.305], [5.809, 3.74, 23.411], [7.766, 3.359, 18.793], [2.226, 0.028, 19.809], [5.804, 6.546, 23.339], [0.557, 1.345, 21.406], [7.556, 2.591, 22.989], [2.157, 5.211, 19.67], [9.364, 0.542, 19.755], [9.304, 8.984, 23.398], [7.726, 5.833, 17.545], [4.454, 8.401, 16.515], [9.307, -0.07, 21.882], [0.533, 8.329, 17.919], [7.554, 6.587, 21.385], [3.956, 4.966, 15.998], [3.809, 3.507, 14.595], [2.3, -0.024, 16.484], [5.48, 7.648, 18.455], [9.211, 7.972, 14.543], [2.054, 3.788, 16.627], [2.394, 8.87, 15.826], [7.628, 3.591, 15.524], [0.896, 0.824, 17.205], [8.841, 7.964, 12.848], [5.376, 4.158, 12.296], [3.172, 6.882, 17.294], [1.169, 5.344, 13.39], [3.763, 10.277, 17.488], [3.118, 8.213, 11.911], [5.927, 3.922, 18.337], [2.242, 3.903, 18.435], [9.341, 3.507, 16.292], [7.045, 6.224, 15.86], [7.672, 5.109, 14.725], [7.845, 7.743, 15.618]]}, "run_times": ["melt and quench of 2 cells with the learned potential PET-MAD, 64 runs (164 atoms): 3,128 to 5,920 s each on 4 vCPUs (AMD EPYC).", "r²SCAN relaxation, 128 runs (164 atoms): 128 to 1,549 s each on 16 vCPUs (AMD EPYC, Intel Xeon).", "HSE06 single point, 4 runs (164 atoms): 584 to 747 s each on 16 vCPUs (Intel Xeon)."]}